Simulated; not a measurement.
{"formula": "HfCo2Ni", "space_group": "P4/mmm", "property": "plasma frequency and Fermi velocity", "method": {"name": "r²SCAN", "program": "The DFT code and BoltzTraP2 26.3.1", "known_error": "In our tests on 28 metals, its plasma frequencies missed the measured ones by 13% in the median and were mostly too high, most of all in the magnets Fe and FeSn, at 1.7 and 2.6 times the measured."}, "notes": ["BoltzTraP2 interpolated the bands from 360 irreducible k-points. The sums over the Fermi surface are at 300 K, without spin–orbit coupling. The plasma frequency is Drude's, unscreened. All electrons are taken to have one mean free path λ, which isn't calculated. Correlations that make electrons heavier are left out.", "These are the figures of the magnetic order that is given, and can change much with that order.", "The remaining notes are on the crystal's structure and ground state.", "r²SCAN puts the magnetic metals Cr, Fe and Co too low in energy beside many of their compounds, so one that has been made can seem unstable, most of all where that element is among its competing phases.", "r²SCAN can give a metal moments that are too large, or that the real one lacks, and can choose the wrong order."], "values": {"plasma_frequency_eV": 3.97, "rms_fermi_velocity_1e5_m_per_s": 3.71, "resistivity_times_mean_free_path_1e-16_ohm_m2": 14.2, "lowest_plasma_frequency_eV": 3.92, "highest_plasma_frequency_eV": 4.05, "resistivity_times_mean_free_path_along_best_axis_1e-16_ohm_m2": 12.6, "resistivity_times_mean_free_path_along_worst_axis_1e-16_ohm_m2": 15.2, "spin_polarisation_of_current_percent": -34}, "structure": {"cell": {"a": 3.649, "c": 3.84}, "sites": [["Hf", "1a", 0, 0, 0], ["Co", "2e", 0, 0.5, 0.5], ["Ni", "1c", 0.5, 0.5, 0]], "relaxed_in": "r²SCAN", "starting_structure": "a calculated one from the Alexandria database"}, "ground_state": {"method": "r²SCAN", "program": "dft", "energy_above_hull_meV_per_atom": 95, "magnetic_order": "ferromagnetic"}, "notes_on_the_results": {"notes": ["The plasma frequency is 3.92 eV in the ab plane and 4.05 along c, with a root mean square of 3.97.", "The resistivity times λ is 15.2 × 10⁻¹⁶ Ω m² in the ab plane and 12.6 along c, with a harmonic mean of 14.2.", "The mean plasma frequency is 2.29 eV for the majority spin and 3.24 eV for the minority spin, which add in squares. In these sums the two spins have 0.03 and 0.53 states per eV and atom, with root-mean-square velocities of 9.46 and 3.12 × 10⁵ m/s. With one relaxation time, the current's spin polarisation is 34%, in favour of the minority spin."]}, "run_times": {"this_property": ["r²SCAN single point with band energies (4 atoms, 3,888 k-points, bands at 144 k-points, spin-polarised): 48 s on 4 vCPUs (AMD EPYC).", "r²SCAN single point with band energies, 2 runs (4 atoms, 3,888 k-points, spin-polarised): 8 s (bands at 320 k-points) and 10 s (bands at 360 k-points) on 16 vCPUs (AMD EPYC).", "BoltzTraP2, band interpolation and Boltzmann transport, 2 runs (4 atoms, 7 bands): 18 s (360 irreducible k-points) and 20 s (144 irreducible k-points) on 4 vCPUs (AMD EPYC).", "Together these used 11 vCPU-minutes."]}}